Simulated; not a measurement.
{"formula": "Ag3AsS4", "space_group": "P-43n", "property": "Seebeck coefficient against doping and temperature", "of": {"carriers": "electrons"}, "method": {"name": "Boltzmann equation at a constant relaxation time, on HSE06's bands with spin–orbit coupling, as our own script fitted them to its levels and r²SCAN's", "program": "The DFT code and BoltzTraP2 26.3.1", "known_error": "In our tests on 16 doped crystals with gaps under 1 eV in r²SCAN, it missed 66 measured coefficients by 20 μV/K in the median, and nine in ten by under 70."}, "notes": ["BoltzTraP2 interpolated the bands from 96 k-points that symmetry leaves distinct, and misses further points near the edges by about 2 meV.", "Each mass is that of one parabolic band with as many electrons and the same conductivity or Seebeck coefficient.", "While one sign of carrier conducts, the coefficient depends on how the relaxation time changes with energy, and not on its length. The second set of values has scattering in proportion to the density of states, which in doped crystals missed measurements by more, nearly always falling short, and sometimes had the wrong sign.", "Doping only moves the Fermi level in the static crystal's bands, which is crude at 10²¹ per cm³. Phonon drag and polarons are left out, and whether the crystal can be so doped or so heated isn't calculated.", "The remaining notes are on the crystal's structure and ground state.", "r²SCAN puts Cu's and Ag's filled d levels too high, so such a compound's gap is typically 0.6 to 1.1 eV too narrow, and can close."], "caution": "Some of these results are doubtful; see the notes after them.", "structure": {"cell": {"a": 7.022}, "sites": [["Ag", "6c", 0.25, 0.5, 0], ["As", "2a", 0, 0, 0], ["S", "8e", 0.18, 0.18, 0.18]], "relaxed_in": "r²SCAN", "starting_structure": "a calculated one from the Open Quantum Materials Database"}, "values": {"net_doping_per_cm3": [1e+18, 1e+19, 1e+20, 1e+21], "seebeck_coefficient_microvolt_per_K": {"300 K": [-307, -130, -35, null], "600 K": [-398, -208, -76, null], "900 K": [-462, -270, -126, null]}, "seebeck_coefficient_with_scattering_by_density_of_states_microvolt_per_K": {"300 K": [-257, -92, -13, null], "600 K": [-343, -157, -21, null], "900 K": [-396, -204, -42, null]}, "conductivity_over_relaxation_time_1e18_per_ohm_m_s": {"300 K": [0.12, 1.1, 9.3, null], "600 K": [0.11, 1.1, 8.8, null], "900 K": [0.098, 0.96, 7.6, null]}, "undoped_seebeck_coefficient_microvolt_per_K": {"900 K": -458}, "undoped_seebeck_coefficient_with_scattering_by_density_of_states_microvolt_per_K": {"900 K": -740}, "undoped_conductivity_over_relaxation_time_1e18_per_ohm_m_s": {"900 K": 0.002}, "undoped_carriers_of_each_sign_per_cm3": {"900 K": 1.7e+16}, "fermi_level_above_the_conduction_band_bottom_eV": {"300 K": [-0.02, 0.06, 0.3, null], "600 K": [-0.11, 0.03, 0.28, null], "900 K": [-0.22, -0.03, 0.23, null]}, "conductivity_mass_in_electron_masses": {"300 K": [0.24, 0.25, 0.3, null], "600 K": [0.26, 0.26, 0.32, null], "900 K": [0.29, 0.29, 0.37, null]}, "seebeck_mass_in_electron_masses": {"300 K": [0.23, 0.23, 0.25, null], "600 K": [0.24, 0.24, 0.28, null], "900 K": [0.26, 0.27, 0.34, null]}, "highest_power_factor_over_relaxation_time_1e10_W_per_m_K2_s": {"300 K": 2.1, "600 K": 12, "900 K": 27}, "doping_at_that_power_factor_per_cm3": {"300 K": 4e+20, "600 K": 5e+20, "900 K": 7e+20}, "seebeck_coefficient_at_that_power_factor_microvolt_per_K": {"300 K": -31, "600 K": -72, "900 K": -101}, "with_a_coefficient_of_at_least_100_microvolt_per_K": {"highest_power_factor_over_relaxation_time_1e10_W_per_m_K2_s": {"300 K": 1.9, "600 K": 5.3}, "doping_at_that_power_factor_per_cm3": {"300 K": 9e+18, "600 K": 3e+19}, "seebeck_coefficient_at_that_power_factor_microvolt_per_K": {"300 K": -136, "600 K": -133}}, "gap_of_these_bands_eV": 1.38}, "ground_state": {"method": "r²SCAN", "program": "dft", "energy_above_hull_meV_per_atom": 34, "magnetic_order": "none"}, "notes_on_the_results": {"notes": ["The bands are r²SCAN's, corrected by a fit to HSE06's own levels at 34 k-points. Near the edges the fit misses a point that is left out of it by about 2 meV, on average.", "The bands have a gap of 1.38 eV, against a gap of 0.69 eV in r²SCAN with spin–orbit coupling.", "Within 0.3 eV of their bottom, the conduction bands have minima at Γ (one valley).", "The undoped values hang on the gap, and the coefficient above all on the assumption that electrons and holes have the same relaxation time. At 900 K they hold only for a perfect crystal, since a real one's defects can outnumber so few carriers. At 900 K the coefficient can be tens of μV/K off, since the sums count no state over 18 kT from the Fermi level. At 300 and 600 K the gap is too wide for the sums to give them.", "A null Seebeck coefficient at one doping is where the Fermi level would lie over 0.5 eV beyond the gap, which wasn't calculated.", "The highest power factor is sought among the dopings of 10¹⁷ to 10²¹ per cm³ that give the coefficient the carriers' own sign, and leave the Fermi level within 0.5 eV of the gap. At 300, 600 and 900 K it is still rising at one of those limits. At 300 and 600 K its coefficient is under 100 μV/K in size, so the carriers' own conduction of heat would leave a poor thermoelectric.", "The remaining notes are on the crystal's structure and ground state.", "The crystal lies 34 meV per atom above another structure of this formula, a measured one (COD 1509825) in space group Pmn2_1."]}, "run_times": {"this_property": ["r²SCAN+SOC single point with band energies, 4 runs (16 atoms, 54 k-points): from 24 s (bands at 4 k-points) to 1.9 min (bands at 64 k-points) on 16 vCPUs (Intel Xeon), summing to 4.5 min.", "Gaussian-process model of a hybrid's correction to the bands, 3 runs: 1 to 2 s each on 4 vCPUs (Intel Xeon), summing to 4 s.", "HSE06+SOC single point with band energies, 5 runs (16 atoms, 3×3×3 k-mesh, bands at 6 k-points, light settings): 2.7 to 3.4 min each on 32 vCPUs (Intel Xeon), summing to 15 min.", "BoltzTraP2, band interpolation and Boltzmann transport (16 atoms, 14 bands, 96 irreducible k-points): 4 s on 4 vCPUs (Intel Xeon).", "BoltzTraP2, band interpolation and search for valleys (16 atoms, 14 bands, 96 irreducible k-points): 2 s on 4 vCPUs (Intel Xeon).", "Together these used 9.3 vCPU-hours."]}}